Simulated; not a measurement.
{"formula": "MnFe3(PO4)4", "space_group": "Pmn2_1", "property": "orbital make-up of the electronic states", "method": {"name": "r²SCAN+U (U = 1.7 eV on Mn and 2.5 eV on Fe), with Löwdin's projections of the states", "program": "our DFT code", "known_error": "In our tests on eleven compounds of Cr to Ni, VASP's U, which acts on other orbitals than our DFT code's, gave the d states 1 to 9 points more of the valence edge, in one made the lowest empty state another band's, and moved the d states' centre up by up to 0.4 eV and the anion's p down by up to 0.6 in the five where those were compared, while another choice of orbitals often changes a share by 10 to 60% of itself."}, "notes": ["Our DFT code projects the states on free atoms' orbitals, made orthogonal by Löwdin's method, and our own script averages over energy, so counts and shares are approximate.", "A shell's centre is the mean energy of the middle 80% of its filled states, over all its element's atoms, and its marks are the means around their 10% and 90% points. Its count includes its share of the bonds, so a formally empty shell has one too.", "What a shell has below the lowest energy that is counted, as in the 2s bands of N, O and F, is left out, so its count can be short.", "Energies are from the valence-band top, and states are counted down to −12 eV. A shell may have gaps between its marks, so its centre is a mean and needn't be a level. Weight in a distant band can pull a mark far out, and the centre too.", "The U lowers the filled states of the shell that it acts on and raises the empty ones, so these figures depend on its size.", "The shares of the highest filled and the lowest empty state are means over any states that are degenerate with them. Those within 0.3 eV can differ, since a flatter band nearby can outweigh that state.", "The rest of the states lies in shells that aren't named, such as most elements' outer s, or in no orbital, as between the atoms. Most metals' empty p shells aren't projected on, so their neighbours' counts and shares take in part of that weight.", "The remaining notes are on the crystal's structure and ground state.", "In our tests on oxides, the gap in r²SCAN with a U missed measured ones by 0.5 eV on average, and was about as often too wide as too narrow.", "r²SCAN+U can choose the wrong magnetic order, or give one to a crystal that really has none."], "caution": "The crystal's structure or ground state is in some doubt; see the notes after the results.", "values": {"filled_shells": {"Mn 3d": {"electrons_per_atom": 4.9, "centre_eV": -3.3, "lower_mark_eV": -6.0, "upper_mark_eV": -0.7}, "Fe 3d": {"electrons_per_atom": 5.6, "centre_eV": -5.93, "lower_mark_eV": -7.6, "upper_mark_eV": -2.0}, "P 3p": {"electrons_per_atom": 1.0, "centre_eV": -5.36, "lower_mark_eV": -7.1, "upper_mark_eV": -2.7}, "O 2p": {"electrons_per_atom": 5.1, "centre_eV": -3.21, "lower_mark_eV": -6.9, "upper_mark_eV": -0.8}}, "shares_within_0.3_eV_of_the_valence_band_top_percent": {"O 2p": 71, "Mn 3d": 19, "Fe 3d": 7, "the rest": 3}, "shares_within_0.3_eV_of_the_conduction_band_bottom_percent": {"Mn 3d": 49, "O 2p": 28, "Fe 3d": 13, "P 3p": 1, "the rest": 8}, "shares_of_the_highest_filled_state_percent": {"O 2p": 72, "Mn 3d": 23, "Fe 3d": 1, "the rest": 3}, "shares_of_the_lowest_empty_state_percent": {"Mn 3d": 48, "O 2p": 26, "Fe 3d": 16, "P 3p": 2, "the rest": 9}, "other_spins_edge_below_the_valence_band_top_eV": 0.16, "other_spins_edge_above_the_conduction_band_bottom_eV": 0.69, "top_and_bottom_have_opposite_spins": false}, "structure": {"cell": {"a": 11.678, "b": 4.801, "c": 9.797}, "sites": [["Mn", "2a", 0, 0.1765, -0.0011], ["Fe", "2a", 0, 0.7969, 0.4901], ["Fe", "4b", 0.2493, 0.6993, 0.9406], ["P", "2a", 0, 0.347, 0.3084], ["P", "2a", 0, 0.65, 0.8149], ["P", "4b", 0.2477, 0.8521, 0.6224], ["O", "2a", 0, 0.036, 0.332], ["O", "2a", 0, 0.4074, 0.1554], ["O", "2a", 0, 0.6013, 0.6619], ["O", "2a", 0, 0.966, 0.8399], ["O", "4b", 0.1019, 0.4959, 0.3821], ["O", "4b", 0.1033, 0.5067, 0.886], ["O", "4b", 0.1463, 0.9993, 0.5465], ["O", "4b", 0.1499, -0.0014, 0.049], ["O", "4b", 0.248, 0.5416, 0.5973], ["O", "4b", 0.2483, 0.9148, 0.7737]], "relaxed_in": "r²SCAN+U (U = 1.7 eV on Mn and 2.5 eV on Fe)", "starting_structure": "a calculated one from the Alexandria database"}, "ground_state": {"method": "r²SCAN+U", "program": "our DFT code", "energy_above_hull_meV_per_atom": 7, "magnetic_order": "ferrimagnetic"}, "notes_on_the_results": {"notes": ["The remaining notes are on the crystal's structure and ground state.", "The electrons with a U may settle in several states, and this is the lowest that a search found in this cell."]}, "run_times": {"this_property": ["Our DFT code, r²SCAN+U single point with density of states (48 atoms, 45 k-points, 360-point k-mesh for the density of states, spin-polarised): 5.8 min on 16 vCPUs (AMD EPYC)."]}}